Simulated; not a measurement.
{"material": "amorphous SiO₂/largely crystalline HfO₂ with an oxide layer of 75% U and 25% B", "family": "dipole layers between amorphous silica and largely crystalline hafnia", "design": {"dopant": "U", "codopant": "B", "share": 25}, "added_cations_1e14_per_cm2": {"B": 1.81, "U": 5.44}, "method": "Learned potentials made this structure. NEP89 quenched the two films, and PET-MAD relaxed them, and then, with every mass set to 25 u, melted the middle of the stack at 5000 K, held it at 3200 K for 4.5 ps, cooled it to 1400 K in 9 ps and then to 100 K, and relaxed it. r²SCAN at 500 eV (PAW, Γ point, dipole correction) then relaxed it for up to 12 steps, towards 0.12 eV/Å. Atoms tagged 0 stayed where the potentials put them, and those tagged 2 moved as one body. The undoped stacks' and crystalline oxides' values were calculated beforehand in the DFT code, with the same PAW files. A threshold shift is the vacuum step of a blank, which is the same stack with a layer of HfO₂, less this stack's.", "check_against_measurements": "This method missed its check: for six elements, differences between mean shifts were 0.32 V off, where 0.25 was allowed and predicting no change gives 0.44. That supports a large change's direction, and not its size. The other quantities are unchecked. No measured shift was compared for B. No measured shift was compared for U.", "limits": "There is no silicon channel, gate metal or fixed charge, and the layer was put at the interface by hand. The potentials have no explicit long-range electrostatics. PET-MAD's energies favour large dipoles more than r²SCAN's do, so it probably exaggerates differences between layers. The slab's free faces can set its gap. The melt's height is fixed by an assumed volume for each oxide, which the added thickness mostly repeats.", "note": "This is one small glass. Its step scatters from glass to glass by 0.6 to 1.2 V, depending on the layer, so only the mean of many is a prediction. A state's shares are as the DFT code divides it among the atoms, and another division would give other shares.", "zero_of_the_shifts": "The blank only adds HfO₂ to HfO₂, which should shift nothing, yet its vacuum step lies 0.26 ± 0.05 V from that of the stack with no layer, for an unknown cause. So the zero of these shifts is unsure by about that much, and those from the blank were mostly more negative than the measured ones.", "threshold_shift_of_all_cells_V": {"mean": -0.336, "standard_error": 0.064, "cells": 117, "mean_from_the_stack_with_no_layer": -0.076}, "r2SCAN": {"vacuum_step_hafnia_less_silica_eV": -1.51, "slab_gap_eV": 1.855, "highest_filled_state_shares": {"O": 0.96, "Si": 0.0, "Hf": 0.04, "B": 0.0, "U": 0.0}, "lowest_empty_state_shares": {"O": 0.1, "Si": 0.0, "Hf": 0.0, "B": 0.0, "U": 0.89}, "threshold_shift_V": 0.534, "largest_force_left_eV_per_angstrom": 0.084, "dopants": {"B": {"effective_coordination_number": 2.98, "oxygen_bond_angstrom": 1.386, "share_of_its_oxygens_on_Si": 0.0, "share_of_its_oxygens_on_Hf": 1.0}, "U": {"effective_coordination_number": 3.52, "oxygen_bond_angstrom": 1.932, "share_of_its_oxygens_on_Si": 0.25, "share_of_its_oxygens_on_Hf": 0.42}}, "Si_O_Si_bridges": 42, "oxygens_on_one_Si": 12, "O_O_bonds": 0}, "structure_from_the_learned_potentials": {"cell_angstrom": [10.5, 10.5, 30.0], "elements": "O O O O O O Si O Si Si Si O O O O O Si Si Si O O O O O O Si Si Si O O O Si O O O O Si O O O O Si O O O O Si Si O O Si Si O O Si O O O O O Si Si Si Si O O O Si O O O Si O O Hf O O Hf O Hf O O O Hf O Hf O O O O Hf O Hf Hf Hf Hf O O O O O O Hf O O O Hf O Hf O O O O Hf O O Hf Hf O O O Hf O O Hf O Hf O O O Hf Hf O O O Hf Hf O O O O Hf O O B O O O O O U O O O O U U O O O O O O U B O O O O O O U U", "tags": "10111001101101000101001001100010000101111001000010001111001111100101010121112212222122111221211121121122211112112222121221122112211122122111222111111111111111111111111111111", "positions_angstrom": [[7.848, 2.475, 9.884], [5.072, 6.774, 6.4], [7.245, 5.288, 17.039], [7.489, 4.839, 11.08], [4.766, 6.101, 16.988], [7.881, 7.636, 6.063], [1.552, 8.604, 6.405], [6.371, 8.904, 10.806], [4.487, 5.11, 9.539], [4.148, 9.952, 6.238], [6.642, 8.917, 15.095], [3.534, 4.292, 10.533], [2.979, 3.093, 6.307], [3.039, 10.265, 15.893], [3.766, 5.393, 8.13], [9.77, 1.144, 8.495], [4.413, 2.364, 6.539], [5.82, 9.362, 12.24], [8.202, 1.289, 8.898], [5.864, 4.298, 9.202], [1.189, 4.68, 7.889], [5.832, 3.13, 6.231], [3.915, 0.804, 10.227], [2.469, 7.542, 7.27], [9.342, 5.638, 5.342], [6.937, 0.892, 17.078], [4.621, 1.572, 11.463], [9.357, 4.074, 5.788], [6.7, 7.83, 8.254], [0.802, 9.751, 7.269], [0.997, 6.855, 9.672], [0.252, 5.694, 8.75], [4.373, 0.968, 5.69], [9.897, 6.681, 7.75], [2.63, 5.498, 5.807], [8.34, 7.377, 10.199], [3.447, 0.871, 8.692], [5.741, 2.735, 11.272], [0.714, 9.675, 9.75], [4.844, 6.512, 10.329], [0.674, 5.168, 18.245], [7.42, 2.819, 6.511], [1.883, 1.278, 8.509], [5.334, 0.755, 17.52], [0.444, 3.66, 5.701], [4.423, 2.023, 8.127], [1.805, 4.212, 6.432], [0.62, 0.262, 8.508], [6.792, 9.183, 13.512], [3.784, 10.035, 7.83], [9.432, 7.019, 6.21], [6.34, 7.835, 6.677], [3.462, 2.263, 12.351], [9.699, 5.056, 9.794], [7.378, 8.584, 9.583], [2.937, 8.331, 10.413], [8.34, 2.939, 5.102], [7.462, 1.465, 7.444], [4.581, 8.336, 12.434], [1.408, 1.966, 14.4], [4.23, 7.555, 16.535], [8.731, 5.889, 10.845], [3.886, 7.374, 11.317], [3.541, 6.37, 6.855], [8.438, 3.956, 7.187], [7.883, 10.152, 9.274], [2.795, 9.296, 5.533], [6.761, 3.597, 10.362], [5.598, 9.187, 6.113], [0.867, 8.319, 11.975], [0.24, 7.899, 5.666], [1.3, 8.288, 10.403], [7.607, 3.066, 22.879], [2.981, 3.714, 18.896], [4.647, 4.945, 18.849], [1.199, 4.191, 12.624], [7.607, 10.067, 22.88], [3.769, 1.313, 23.376], [7.847, 0.62, 18.445], [1.103, 6.562, 24.472], [7.651, 1.315, 24.837], [10.135, 6.564, 23.078], [10.134, 3.063, 23.08], [9.95, 4.549, 19.772], [2.398, 4.812, 24.848], [1.104, 3.062, 24.472], [2.681, 10.179, 13.276], [4.227, 8.602, 17.816], [0.969, 4.89, 21.038], [7.65, 4.814, 24.835], [6.358, 3.061, 24.466], [3.32, 6.548, 19.198], [9.021, 4.813, 23.364], [2.411, 3.267, 20.781], [1.418, 3.308, 17.446], [4.734, 8.14, 19.765], [10.457, 1.312, 24.892], [3.554, 4.86, 21.227], [6.344, 8.585, 20.895], [5.211, 1.311, 24.898], [8.783, 1.168, 21.076], [8.797, 8.281, 21.249], [1.104, 10.061, 24.472], [10.457, 4.813, 24.894], [2.357, 6.566, 22.89], [8.702, 3.037, 19.292], [9.872, 1.267, 18.918], [8.473, 4.769, 21.27], [7.326, 2.843, 20.765], [10.133, 10.062, 23.081], [0.961, 6.497, 14.255], [3.791, 1.651, 21.099], [4.882, 10.062, 23.085], [6.358, 6.561, 24.465], [2.398, 1.315, 24.849], [5.21, 8.311, 24.897], [2.131, 6.617, 20.794], [9.021, 1.312, 23.364], [2.688, 7.438, 16.01], [2.356, 3.067, 22.889], [7.608, 6.566, 22.879], [7.553, 6.748, 20.78], [1.325, 4.542, 15.894], [2.398, 8.314, 24.846], [3.77, 8.312, 23.375], [8.81, 6.163, 19.265], [3.09, 4.39, 12.488], [5.211, 4.812, 24.897], [7.65, 8.314, 24.834], [10.367, 7.908, 17.794], [0.983, 6.428, 16.626], [7.838, 9.914, 20.486], [10.456, 8.311, 24.894], [4.882, 3.062, 23.085], [0.716, 2.697, 19.696], [6.358, 10.061, 24.466], [9.021, 8.312, 23.364], [7.424, 8.272, 18.532], [6.153, 1.044, 20.781], [3.497, 8.097, 21.274], [4.882, 6.561, 23.083], [3.769, 4.812, 23.376], [2.356, 10.068, 22.89], [5.884, 3.753, 19.907], [0.022, 8.504, 19.07], [5.149, 8.3, 15.408], [5.38, 0.402, 12.272], [5.016, 3.577, 17.266], [2.882, 2.151, 16.753], [9.829, 9.7, 19.347], [3.405, 0.28, 17.761], [3.874, 3.979, 14.343], [7.064, 10.192, 15.988], [9.617, 6.038, 16.009], [3.079, 6.42, 12.353], [8.233, 6.961, 17.31], [10.289, 4.955, 13.95], [1.662, 0.313, 18.514], [5.841, 6.386, 19.774], [0.807, 7.863, 19.974], [4.402, 10.273, 19.805], [6.692, 4.577, 14.229], [10.398, 2.077, 17.248], [5.894, 3.955, 15.687], [4.801, 0.836, 20.577], [9.407, 6.034, 12.298], [7.685, 7.755, 15.49], [9.248, 3.514, 14.016], [0.486, 8.936, 14.967], [7.189, 2.321, 16.397], [4.963, 1.677, 14.861], [1.875, 8.567, 13.828], [3.161, 1.727, 14.554]]}, "structure_after_r2SCAN": {"cell_angstrom": [10.5, 10.5, 30.0], "elements": "O O O O O O Si O Si Si Si O O O O O Si Si Si O O O O O O Si Si Si O O O Si O O O O Si O O O O Si O O O O Si Si O O Si Si O O Si O O O O O Si Si Si Si O O O Si O O O Si O O Hf O O Hf O Hf O O O Hf O Hf O O O O Hf O Hf Hf Hf Hf O O O O O O Hf O O O Hf O Hf O O O O Hf O O Hf Hf O O O Hf O O Hf O Hf O O O Hf Hf O O O Hf Hf O O O O Hf O O B O O O O O U O O O O U U O O O O O O U B O O O O O O U U", "tags": "10111001101101000101001001100010000101111001000010001111001111100101010121112212222122111221211121121122211112112222121221122112211122122111222111111111111111111111111111111", "positions_angstrom": [[7.821, 2.46, 9.892], [5.072, 6.774, 6.4], [6.993, 4.883, 16.968], [7.435, 4.834, 11.039], [4.506, 5.842, 16.971], [7.881, 7.636, 6.063], [1.552, 8.604, 6.405], [6.357, 8.877, 10.822], [4.448, 5.063, 9.541], [4.148, 9.952, 6.238], [6.194, 8.63, 15.083], [3.465, 4.252, 10.511], [2.979, 3.093, 6.307], [2.745, 9.927, 15.749], [3.766, 5.393, 8.13], [9.77, 1.144, 8.495], [4.413, 2.364, 6.539], [5.727, 9.312, 12.226], [8.202, 1.289, 8.898], [5.813, 4.24, 9.199], [1.189, 4.68, 7.889], [5.832, 3.13, 6.231], [3.921, 0.762, 10.219], [2.469, 7.542, 7.27], [9.342, 5.638, 5.342], [6.414, 0.601, 17.103], [4.587, 1.534, 11.472], [9.357, 4.074, 5.788], [6.7, 7.83, 8.254], [0.802, 9.751, 7.269], [0.98, 6.838, 9.671], [0.252, 5.694, 8.75], [4.373, 0.968, 5.69], [9.897, 6.681, 7.75], [2.63, 5.498, 5.807], [8.328, 7.379, 10.177], [3.447, 0.871, 8.692], [5.697, 2.707, 11.287], [0.698, 9.67, 9.754], [4.806, 6.448, 10.362], [0.129, 4.807, 18.203], [7.42, 2.819, 6.511], [1.883, 1.278, 8.509], [4.829, 0.593, 17.586], [0.444, 3.66, 5.701], [4.423, 2.023, 8.127], [1.805, 4.212, 6.432], [0.62, 0.262, 8.508], [6.572, 9.023, 13.57], [3.784, 10.035, 7.83], [9.432, 7.019, 6.21], [6.34, 7.835, 6.677], [3.374, 2.2, 12.316], [9.676, 5.049, 9.772], [7.362, 8.588, 9.582], [2.901, 8.28, 10.371], [8.34, 2.939, 5.102], [7.462, 1.465, 7.444], [4.456, 8.324, 12.384], [1.074, 1.8, 14.215], [3.886, 7.249, 16.498], [8.675, 5.878, 10.786], [3.807, 7.31, 11.297], [3.541, 6.37, 6.855], [8.438, 3.956, 7.187], [7.868, 10.153, 9.283], [2.795, 9.296, 5.533], [6.717, 3.564, 10.364], [5.598, 9.187, 6.113], [0.844, 8.228, 11.961], [0.24, 7.899, 5.666], [1.272, 8.274, 10.38], [7.022, 2.697, 22.828], [2.458, 3.346, 18.839], [4.128, 4.594, 18.824], [1.068, 4.131, 12.56], [7.022, 9.698, 22.829], [3.184, 0.943, 23.325], [7.324, 0.275, 18.446], [0.518, 6.192, 24.42], [7.066, 0.945, 24.785], [9.55, 6.194, 23.026], [9.55, 2.694, 23.028], [9.416, 4.177, 19.736], [1.813, 4.443, 24.796], [0.519, 2.692, 24.421], [2.464, 10.074, 13.196], [3.921, 8.331, 17.741], [0.434, 4.515, 20.988], [7.066, 4.445, 24.783], [5.773, 2.692, 24.415], [2.762, 6.218, 19.078], [8.436, 4.443, 23.313], [1.867, 2.9, 20.729], [0.915, 2.965, 17.4], [4.198, 7.8, 19.728], [9.872, 0.943, 24.841], [3.01, 4.509, 21.14], [5.803, 8.242, 20.822], [4.626, 0.942, 24.846], [8.221, 0.82, 21.057], [8.248, 7.921, 21.195], [0.519, 9.692, 24.421], [9.872, 4.444, 24.842], [1.772, 6.196, 22.839], [8.172, 2.67, 19.252], [9.342, 0.932, 18.85], [7.921, 4.402, 21.209], [6.783, 2.477, 20.719], [9.548, 9.692, 23.03], [0.732, 6.359, 14.299], [3.228, 1.288, 21.044], [4.297, 9.693, 23.033], [5.773, 6.192, 24.414], [1.813, 0.946, 24.798], [4.626, 7.942, 24.846], [1.603, 6.243, 20.74], [8.436, 0.943, 23.313], [2.32, 7.128, 16.09], [1.771, 2.697, 22.838], [7.023, 6.197, 22.828], [7.02, 6.396, 20.727], [0.949, 4.264, 15.882], [1.814, 7.945, 24.795], [3.185, 7.942, 23.324], [8.306, 5.806, 19.23], [2.954, 4.308, 12.452], [4.626, 4.442, 24.846], [7.065, 7.944, 24.783], [9.961, 7.612, 17.785], [0.617, 6.128, 16.664], [7.305, 9.567, 20.457], [9.872, 7.942, 24.843], [4.297, 2.693, 23.033], [0.194, 2.324, 19.635], [5.773, 9.692, 24.415], [8.436, 7.943, 23.313], [7.024, 7.92, 18.515], [5.586, 0.69, 20.723], [2.951, 7.711, 21.221], [4.297, 6.192, 23.032], [3.184, 4.442, 23.325], [1.771, 9.699, 22.839], [5.346, 3.406, 19.87], [-0.449, 8.199, 19.072], [4.68, 7.978, 15.254], [5.339, 0.365, 12.29], [4.532, 3.323, 17.197], [2.365, 1.779, 16.68], [9.362, 9.389, 19.332], [2.93, -0.068, 17.65], [3.568, 3.834, 14.363], [6.481, 9.865, 16.064], [9.276, 5.866, 15.92], [2.99, 6.368, 12.357], [7.832, 6.619, 17.287], [10.082, 4.843, 13.846], [1.221, -0.066, 18.434], [5.307, 6.046, 19.723], [0.28, 7.523, 19.994], [3.824, 9.916, 19.752], [6.381, 4.178, 14.196], [9.908, 1.72, 17.186], [5.524, 3.674, 15.663], [4.238, 0.475, 20.528], [9.318, 6.023, 12.26], [7.166, 7.431, 15.526], [9.019, 3.439, 13.673], [0.357, 8.908, 14.768], [6.746, 2.005, 16.41], [4.597, 1.456, 14.834], [1.807, 8.394, 13.812], [2.811, 1.544, 14.453]]}, "run_times": ["melt and quench of 2 cells with the learned potential PET-MAD, 64 runs (173 atoms): 2,401 to 6,276 s each on 4 vCPUs (AMD EPYC, Intel Xeon).", "r²SCAN relaxation, 126 runs (173 atoms): 574 to 7,458 s each on 16 vCPUs (AMD EPYC, Intel Xeon).", "HSE06 single point, 4 runs (173 atoms): 693 to 2,666 s each on 16 vCPUs (AMD EPYC, Intel Xeon)."]}